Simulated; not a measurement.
{"formula": "Sc2Ni3Ru", "space_group": "R-3m", "property": "Bader charges", "method": {"name": "r²SCAN, with Bader's analysis of the density", "program": "our DFT code", "known_error": "In our tests on over 100 crystals, our DFT code's and VASP's mean charges of an element differed by 0.01 e in the median, and by about 0.3 e at most, in perchlorates, where our DFT code's match a calculation with all the electrons."}, "notes": ["A Bader charge is not an oxidation state: in a salt it's usually smaller, and in an alloy it also counts how the atoms share the space.", "Our own script averages the atoms' charges, and gives any maximum of the density on a bond between two like atoms of a non-metal or metalloid to those atoms.", "Electrons between the atoms, as in an electride, count as an atom's unless the density has a maximum there."], "values": {"mean_charges_e": {"Sc": 1.51, "Ni": -0.62, "Ru": -1.16}, "mean_basin_volumes_Å3": {"Sc": 10.7, "Ni": 14.4, "Ru": 19.7}}, "structure": {"cell": {"a": 4.842, "c": 12.473}, "sites": [["Sc", "6c", 0, 0, 0.3762], ["Ni", "9d", 0.5, 0, 0.5], ["Ru", "3a", 0, 0, 0]], "relaxed_in": "r²SCAN", "starting_structure": "a calculated one from the Alexandria database"}, "ground_state": {"method": "r²SCAN", "program": "our DFT code", "energy_above_hull_meV_per_atom": 19, "magnetic_order": "none"}, "notes_on_the_results": {"notes": ["The remaining notes are on the crystal's structure and ground state.", "Another structure of this formula, one from Alexandria in space group P6_3/mmc, lies 15 meV per atom below the crystal."]}, "run_times": {"this_property": ["Our DFT code, r²SCAN single point with Bader charges (6 atoms, 10×10×10 k-mesh): 27 s on 4 vCPUs (Intel Xeon)."]}}